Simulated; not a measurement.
{"formula": "V2Co3Rh3", "space_group": "Pmmm", "property": "relaxed structure and formation energy", "method": {"name": "r²SCAN", "program": "dft", "known_error": "On magnetic metals in our tests, it missed measured formation enthalpies by 0.08 eV per atom and volumes by 2% on average. Its competing phases and elements may have used any of our builds. Put on one zero, their energies agreed within 0.13 meV per atom in nine of ten, but about one magnetic run in fifty ended in another state."}, "notes": ["A learned potential took the relaxation's first steps, and DFT finished it. No distortion of lower symmetry was looked for, except any that an order of spins or orbitals brings, so the crystal may be unstable against one.", "The hull is built from a list of measured and predicted phases of these elements, in the same method. Most of those were relaxed by a learned potential and then loosely by DFT, which in a few left the potential's cell as it was.", "In our tests the cohesive energies of 22 transition metals missed by 0.4 eV per atom on average, and a compound carries its elements' errors in proportion.", "The states at the Fermi level are averaged over about 0.1 eV.", "A label such as Co1 counts that element's sites, in the structure's order.", "The formation energy is relative to bcc V, ferromagnetic fcc Co (lower in r²SCAN than its usual form) and fcc Rh.", "Our list of phases has no other structure of this formula, so none was compared.", "r²SCAN puts the magnetic metals Cr, Fe and Co too low in energy beside many of their compounds, so one that has been made can seem unstable, most of all where that element is among its competing phases. In our tests, the formation energies of CoSb, Co₂P, Zr₂Co, HfCo₂, FeGe, FeSi and Cr₃Si lay about 0.1 to 0.2 eV per atom above measured ones, but those of Pt's alloys with Cr or Fe (CrPt₃, FePt, FePt₃ and Fe₃Pt) lay about as far below.", "r²SCAN can give a metal moments that are too large, or that the real one lacks, and can choose the wrong order."], "structure": {"cell": {"a": 3.598, "b": 3.683, "c": 7.537}, "sites": [["V", "2q", 0, 0, 0.2453], ["Co", "1b", 0.5, 0, 0], ["Co", "1e", 0, 0.5, 0], ["Co", "1g", 0, 0.5, 0.5], ["Rh", "1d", 0.5, 0, 0.5], ["Rh", "2t", 0.5, 0.5, 0.2415]], "relaxed_in": "r²SCAN", "before_relaxation": {"source": "a calculated one from the Alexandria database", "space_group": "Pmmm", "cell": {"a": 3.633, "b": 3.695, "c": 7.394}, "sites": [["V", "2q", 0, 0, 0.2416], ["Co", "1b", 0.5, 0, 0], ["Co", "1e", 0, 0.5, 0], ["Co", "1g", 0, 0.5, 0.5], ["Rh", "1d", 0.5, 0, 0.5], ["Rh", "2t", 0.5, 0.5, 0.2425]]}}, "values": {"formation_energy_eV_per_atom": -0.233, "energy_above_hull_meV_per_atom": 38, "cohesive_energy_eV_per_atom": 5.21, "band_gap_eV": 0.0, "states_at_fermi_level_per_eV_per_atom": 0.63, "unenhanced_sommerfeld_coefficient_mJ_per_K2_per_mol_of_atoms": 1.49, "density_g_per_cm3": 9.77, "volume_Å3_per_atom": 12.48, "magnetic_order": "ferrimagnetic", "kind_of_order_is_decided_in_this_method": true, "net_moment_μB_per_formula_unit": 3.38, "dimensions_of_bonding": 3, "is_polar": false, "nearest_neighbours_Å": {"Co–Rh": 2.56, "Co–Co": 2.57, "V–Rh": 2.57}, "neighbours": {"V": "6 Rh (4 at 2.57 and 2 at 2.63 Å) and 6 Co (2 at 2.58, 2 at 2.61 and 2 at 2.66 Å) [cuboctahedron]", "Co1": "4 Co at 2.57 Å, 4 V at 2.58 Å and 4 Rh at 2.59 Å [cuboctahedron]", "Co2": "4 Rh at 2.56 Å, 4 Co at 2.57 Å and 4 V at 2.61 Å [cuboctahedron]", "Co3": "8 Rh (4 at 2.57 and 4 at 2.65 Å) and 4 V at 2.66 Å [cuboctahedron]", "Rh1": "4 Co at 2.57 Å, 4 V at 2.63 Å and 4 Rh at 2.68 Å [cuboctahedron]", "Rh2": "6 Co (2 at 2.56, 2 at 2.59 and 2 at 2.65 Å), 4 V at 2.57 Å and 2 Rh at 2.68 Å [cuboctahedron]"}, "shortest_distances_of_other_pairs_Å": {"V–V": 3.6}, "lowest_mixture_of_other_formulas": [{"formula": "VRh", "space_group": "Cmmm", "share_of_atoms": 0.375, "formation_energy_eV_per_atom": -0.442, "structure_is_from": "the Materials Project"}, {"formula": "Co", "share_of_atoms": 0.375}, {"formula": "VRh3", "space_group": "P6_3/mmc", "share_of_atoms": 0.25, "formation_energy_eV_per_atom": -0.424, "structure_is_from": "the Materials Project"}], "energy_above_that_mixture_meV_per_atom": 38}, "notes_on_the_results": {"notes": ["The VRh₃ in the mixture lies 9 meV per atom below a measured form, which is in space group Pm-3m (COD 1523066)."]}, "run_times": {"relaxation_and_ground_state": ["The learned potential PET-OMat, first guess at the structure, which DFT may not use (8 atoms): 10 s on 4 vCPUs (AMD EPYC).", "r²SCAN single point (8 atoms, 100 k-points, spin-polarised): 36 s on 4 vCPUs (AMD EPYC).", "r²SCAN relaxation, 2 runs (8 atoms, 392 k-points, spin-polarised, 7 steps): 16 to 19 s each on 16 vCPUs (AMD EPYC).", "r²SCAN single point, 17 runs (8 atoms, light settings): from 9 s (448 k-points) to 57 s (448 k-points, spin-polarised) on 4 vCPUs (AMD EPYC), summing to 8.0 min.", "r²SCAN single point, 18 runs (spin-polarised): from 11 s (8 atoms, 900 k-points) to 64 s (16 atoms, 243 k-points, light settings) on 16 vCPUs (AMD EPYC), summing to 8.4 min.", "r²SCAN single point with band energies (8 atoms, 900 k-points, bands at 373 k-points, spin-polarised): 19 s on 16 vCPUs (AMD EPYC).", "Together these used 3.1 vCPU-hours."]}}